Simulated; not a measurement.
{"formula": "Mg2CdSeS2", "space_group": "Cmc2_1", "property": "doping limits", "method": {"name": "r²SCAN+rVV10 supercells of the charged native defects, at one k-point, corrected for their size, and set against HSE06's band edges", "program": "VASP 6.6.1, with our DFT code for the band edges and the permittivity, and pydefect 0.10.1 for the correction", "known_error": "Where two crystals' limits differed by 0.75 eV or more, the one with the lower value had reached the higher measured carrier density in 26 of 26 p-type pairs, mostly against three oxides, and 36 of 47 n-type ones, and in wide gaps the limits can be too hopeful by 0.7 eV or more."}, "notes": ["The limits are from vacancies of Mg, Cd, Se and S; interstitial Mg, Cd, Se and S; the antisites S on Mg, S on Cd, Se on Mg, Se on Cd, Mg on S, Mg on Se, Cd on S and Cd on Se. Net charges are in brackets, with any spin. With its electrons paired, each is taken at its usual charges, or, if it has none, at growing charges of both signs, up to one that is too great for it, and beyond 4 only as far as its ions' full charges lead. Unpaired electrons are tried where one of those states has a level for them. A listed state needn't be the defect's stable one anywhere in the gap, and at a high charge may include carriers that the host traps beside it. The supercell has 48 atoms, and its images lie 9.7 Å apart. There, at one mean-value k-point, away from Γ, VASP relaxed 106 defect structures with PBEsol, and then, with r²SCAN+rVV10, each defect's best at each charge that it held. A relaxation stops, often at its first step in the second functional, once it is predicted to gain under 4 meV more in the first or 8 meV in the second, and that gain is counted. One that runs out of steps may have up to 50 meV left. The size correction (after Kumagai and Oba) uses a static permittivity of 7.0 to 7.7 by axis.", "A limit is the Fermi level at which the first of these native defects costs nothing, and says nothing of whether a dopant dissolves or is shallow.", "The remaining notes are on the crystal's structure and ground state.", "The gap in r²SCAN+rVV10 is typically 20 to 30% too narrow, by our tests."], "caution": "Some of these results are doubtful; see the notes after them.", "values": {"host_band_gap_eV": 3.44, "p_type_limit_above_valence_band_eV": 0.21, "n_type_limit_below_conduction_band_eV": -0.17, "growth_for_these_limits": "the best for each doping", "are_only_lower_bounds": true}, "structure": {"cell": {"a": 12.379, "b": 7.112, "c": 6.644}, "sites": [["Mg", "8b", 0.1739, 0.1601, 0], ["Cd", "4a", 0, 0.3201, 0.4829], ["Se", "4a", 0, 0.3205, 0.8823], ["S", "8b", 0.1735, 0.1604, 0.3684]], "relaxed_in": "r²SCAN+rVV10", "starting_structure": "a calculated one from the Alexandria database"}, "ground_state": {"method": "r²SCAN+rVV10", "program": "our DFT code", "energy_above_hull_meV_per_atom": 59, "magnetic_order": "none"}, "notes_on_the_results": {"notes": ["Aligned by the mean electrostatic potential, HSE06's valence-band top lies 0.37 eV below r²SCAN+rVV10's, and its conduction-band bottom 0.14 eV above r²SCAN+rVV10's, whose gap is 2.92 eV with the supercell's settings. The chemical potentials are bounded by the crystal's competing phases, calculated in our DFT code with r²SCAN+rVV10 at 0 K. Any lower form of its own formula is ignored. These energies put the crystal 59 meV per atom above its competing phases of other formulas, so it is taken as level with them, which narrows the chemical potentials' range or fixes them. No growth is in equilibrium with so unstable a crystal. Its own atoms' chemical potentials are on average 0.06 eV higher than those that are used, and one element's may be many times that, which could shift a limit either way.", "p-type limit: 0.21 eV, counted from the valence-band top into the gap. With the Fermi level there, interstitial Cd (2+) costs nothing. This is with chemical potentials, counted from the elements at 0 K, of −3.28 eV for Mg, −1.45 eV for Cd, 0.00 eV for Se and −0.12 eV for S, in equilibrium with elemental Se, solid CdSe from the Materials Project, solid MgS from the Materials Project and solid CdS from the Materials Project.", "In that growth, with the Fermi level at the valence-band top, the formation energies, in the order in which the donors would pin it, are −0.43 eV for interstitial Cd (2+), −0.36 eV for interstitial Mg (2+), −0.05 eV for Se on Mg (2+), 0.10 eV for Se on Cd (2+), 0.12 eV for the Se vacancy (2+), 0.70 eV for S on Mg (4+), 0.58 eV for S on Mg (3+, spin 1/2), 0.52 eV for the S vacancy (2+), 1.15 eV for Cd on Se (4+), 1.16 eV for Cd on S (4+), 1.25 eV for Mg on S (4+), 0.81 eV for S on Mg (2+), 0.99 eV for S on Cd (2+), 1.60 eV for Cd on S (3+, spin 1/2), 2.22 eV for Mg on Se (4+), 0.57 eV for Se on Mg (+, spin 1/2), 1.77 eV for Cd on Se (3+, spin 1/2), 0.67 eV for Se on Cd (+, spin 1/2), 2.64 eV for Mg on S (3+, spin 1/2), 1.83 eV for Cd on Se (2+), 1.92 eV for Cd on S (2+), 3.01 eV for Mg on Se (3+, spin 1/2), 1.19 eV for S on Mg (+, spin 1/2), 1.28 eV for S on Cd (+, spin 1/2), 1.74 eV for interstitial Cd (+, spin 1/2), 3.49 eV for Mg on Se (2+), 3.59 eV for Mg on S (2+), 2.08 eV for the Se vacancy (+, spin 1/2), 2.38 eV for the S vacancy (+, spin 1/2), 2.53 eV for interstitial Mg (+, spin 1/2), 3.89 eV for Cd on Se (+, spin 1/2), 4.20 eV for Cd on S (+, spin 1/2), 5.83 eV for Mg on Se (+, spin 1/2) and 6.14 eV for Mg on S (+, spin 1/2). Where a defect costs more at a greater charge, by these energies it never takes that charge with the Fermi level in the gap. Interstitial Cd (2+) has 4 S at 2.68 to 3.02 Å, 2 Se at 2.73 to 2.86 Å, 2 Cd at 2.94 to 3.26 Å and 2 Mg at 2.95 Å.", "n-type limit: −0.17 eV, counted from the conduction-band bottom into the gap, and so inside the band. Only with the Fermi level there would the Cd vacancy (2−) cost nothing. In a gap this wide, the error in that edge leaves it open whether n-type doping is hindered. This is with chemical potentials, counted from the elements at 0 K, of −1.49 eV for Mg, 0.00 eV for Cd, −1.45 eV for Se and −1.90 eV for S, in equilibrium with elemental Cd, solid CdSe from the Materials Project, solid MgS from the Materials Project and solid MgSe from the Materials Project.", "In that growth, with the Fermi level at the conduction-band bottom, the formation energies, in the order in which the acceptors would pin it, are 0.35 eV for the Cd vacancy (2−), 0.49 eV for the Mg vacancy (2−), 3.82 eV for Se on Mg (4−), 4.16 eV for S on Mg (4−), 2.10 eV for interstitial S (2−), 2.35 eV for the Se vacancy (2−), 2.37 eV for interstitial Se (2−), 3.56 eV for Se on Mg (3−, spin 1/2), 3.89 eV for S on Mg (3−, spin 1/2), 5.72 eV for Cd on S (4−), 2.89 eV for Se on Mg (2−), 5.78 eV for Cd on Se (4−), 4.35 eV for Cd on S (3−, spin 1/2), 4.40 eV for Cd on Se (3−, spin 1/2), 3.11 eV for the S vacancy (2−), 3.31 eV for Cd on Se (2−), 3.38 eV for S on Mg (2−), 2.05 eV for the Se vacancy (−, spin 1/2), 4.19 eV for Cd on S (2−), 2.11 eV for the Cd vacancy (−, spin 1/2), 2.35 eV for the S vacancy (−, spin 1/2), 2.35 eV for the Mg vacancy (−, spin 1/2), 4.80 eV for Mg on Se (2−), 2.64 eV for interstitial Se (−, spin 1/2), 5.45 eV for Mg on S (2−), 2.86 eV for interstitial S (−, spin 1/2), 3.19 eV for Cd on Se (−, spin 1/2), 3.68 eV for Cd on S (−, spin 1/2), 3.79 eV for Se on Mg (−, spin 1/2), 4.19 eV for Mg on Se (−, spin 1/2), 4.50 eV for S on Mg (−, spin 1/2) and 5.18 eV for Mg on S (−, spin 1/2). Where a defect costs more at a greater charge, by these energies it never takes that charge with the Fermi level in the gap. For a lower form of S on Mg (4−), a lower form of Se on Mg (4−), a lower form of Mg on S (2−), Mg on S (4−) and Mg on Se (4−) there is only a rough estimate from PBEsol, by which each would pin the Fermi level later. Around the Cd vacancy (2−), its 2 nearest S (at first 2.55 Å away) move by under 0.05 Å on average, and its 2 nearest Se (at first 2.65 Å away) move about 0.2 Å inwards.", "HSE06 often falls short in a gap this wide. DD-RSH-CAM, a hybrid whose exact exchange follows the crystal's screening in r²SCAN, puts the band edges 4.3 eV apart, by our DFT code and without spin–orbit coupling. With its edges in place of HSE06's, the same defects would give a p-type limit of 0.73 eV and an n-type limit of 0.15 eV. In our tests on four oxides and nitrides, published n-type limits lay within about 0.2 eV of DD-RSH-CAM's, and three p-type ones between the two hybrids'.", "S on Cd (4+), S on Cd (3+), Se on Mg (4+), Se on Mg (3+), Se on Cd (4+), Se on Cd (3+) and Mg on S (5+) are left out, since each doesn't hold that charge here, and takes electrons from the valence band or from distant atoms. Whether a defect holds a charge was tested only in PBEsol or r²SCAN, so a state that is left out might be held with the Fermi level between r²SCAN's band edge and HSE06's. The p-type limit lies beyond r²SCAN's own band edge, so such a state could pin the Fermi level sooner.", "A self-trapped hole in the perfect crystal, which isn't counted here, costs nothing with the Fermi level 0.27 eV above the valence-band top, so by this method it pins the Fermi level there first."]}, "run_times": {"this_property": ["Our DFT code, r²SCAN single point, 2 runs (12 atoms): 8 s (36 k-points) and 43 s (128 k-points) on 4 vCPUs.", "Our DFT code, r²SCAN single point with band energies, 3 runs (12 atoms): from 18 s (36 k-points, bands at 4 k-points) to 36 s (36 k-points, bands at 63 k-points) on 4 vCPUs (Intel Xeon), summing to 77 s.", "Our DFT code, HSE06 single point with band energies (12 atoms, 36 k-points, bands at 1 k-point): 70 s on 16 vCPUs (Intel Xeon).", "Our DFT code, r²SCAN DFPT Γ-point phonons, permittivity and Born charges with their ground state (12 atoms, 72 k-points, further k-points of its own for the field's response): 35 s on 16 vCPUs (AMD EPYC).", "pydefect, finite-size charge corrections, 172 runs: 2 to 4 s each on 4 vCPUs, summing to 7.6 min.", "Our DFT code, r²SCAN DFPT permittivity and Born charges with their ground state (12 atoms, 72 k-points, further k-points of its own for the field's response): 50 s on 16 vCPUs (Intel Xeon).", "Our DFT code, RPA@r²SCAN dielectric matrix at one q-point with its ground state (12 atoms, 4 k-points, 1,220 empty bands, 150 eV screening cutoff): 23 s on 16 vCPUs (AMD EPYC).", "Our DFT code, DD-RSH-CAM single point (12 atoms, 36 k-points): 39 s on 16 vCPUs (Intel Xeon 6975P-C).", "Our DFT code, DD-RSH-CAM's screened stand-in single point with band energies (12 atoms, 36 k-points, bands at 1 k-point): 80 s on 16 vCPUs (Intel Xeon).", "Its runs, timed or not, include those on the perfect crystal, and any on an element, but not those behind its hull of competing phases."]}}